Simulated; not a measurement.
{"formula": "Nb2Co6B", "space_group": "Fm-3m", "property": "plasma frequency and Fermi velocity", "method": {"name": "r²SCAN", "program": "The DFT code and BoltzTraP2 26.3.1", "known_error": "In our tests on 28 metals, its plasma frequencies missed the measured ones by 13% in the median and were mostly too high, most of all in the magnets Fe and FeSn, at 1.7 and 2.6 times the measured."}, "notes": ["BoltzTraP2 interpolated the bands from 231 irreducible k-points. The sums over the Fermi surface are at 300 K, without spin–orbit coupling, averaged over magnetic domains. The plasma frequency is Drude's, unscreened. All electrons are taken to have one mean free path λ, which isn't calculated. Correlations that make electrons heavier are left out.", "These are the figures of the magnetic order that is given, and can change much with that order.", "The remaining notes are on the crystal's structure and ground state.", "r²SCAN puts the magnetic metals Cr, Fe and Co too low in energy beside many of their compounds, so one that has been made can seem unstable, most of all where that element is among its competing phases.", "r²SCAN can give a metal moments that are too large, or that the real one lacks, and can choose the wrong order."], "caution": "The crystal's structure or ground state is in some doubt; see the notes after the results.", "structure": {"cell": {"a": 7.386}, "sites": [["Nb", "8c", 0.25, 0.25, 0.25], ["Co", "24e", 0.2602, 0, 0], ["B", "4a", 0, 0, 0]], "relaxed_in": "r²SCAN", "starting_structure": "a calculated one from the Open Quantum Materials Database"}, "values": {"plasma_frequency_eV": 2.41, "rms_fermi_velocity_1e5_m_per_s": 2.32, "resistivity_times_mean_free_path_1e-16_ohm_m2": 21.1}, "ground_state": {"method": "r²SCAN", "program": "dft", "energy_above_hull_meV_per_atom": 113, "magnetic_order": "antiferromagnetic", "kind_of_order_is_decided_in_this_method": false}, "notes_on_the_results": {"notes": ["On their own k-mesh, these sums have 0.46 states per eV and atom at the Fermi level.", "The remaining notes are on the crystal's structure and ground state.", "The magnetic order is undecided, since the lowest states are too close to rank with confidence.", "In its magnetic order, a distortion strains the crystal by up to 1.1% and shifts atoms by up to 0.01 Å, which is averaged out in the structure that is given."]}, "run_times": {"this_property": ["r²SCAN single point with band energies, 3 runs (9 atoms, 1,024 k-points, spin-polarised): from 21 s (bands at 85 k-points) to 33 s (bands at 320 k-points) on 16 vCPUs (AMD EPYC), summing to 81 s.", "BoltzTraP2, band interpolation and Boltzmann transport, 2 runs (9 atoms, 20 bands): 8 s (85 irreducible k-points) and 9 s (231 irreducible k-points) on 4 vCPUs (AMD EPYC).", "Together these used 23 vCPU-minutes."]}}